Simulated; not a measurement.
{"formula": "TlBS3", "space_group": "P2_1/c", "property": "relaxed structure and formation energy", "method": {"name": "r²SCAN", "program": "our DFT code", "known_error": "On compounds other than oxides and halides in our tests, it missed measured formation enthalpies by 0.06 eV per atom and volumes by 1.6% on average. Its competing phases and elements may have used any of our builds. Put on one zero, their energies agreed within 0.13 meV per atom in nine of ten, but about one magnetic run in fifty ended in another state."}, "notes": ["A learned potential took the relaxation's first steps, and DFT finished it. No distortion of lower symmetry was looked for, except any that an order of spins or orbitals brings, so the crystal may be unstable against one.", "The values with spin–orbit coupling rest on a further run, with no atom moved. All the others leave it out. In our tests on six compounds, our DFT code and VASP differed by 0.01 eV per atom on average in the coupling's effect on the formation energy.", "The hull is built from a list of measured and predicted phases of these elements, in the same method. Most of those were relaxed by a learned potential and then loosely by DFT, which in a few left the potential's cell as it was.", "Without spin–orbit coupling, which lowers free atoms of Tl, Pb, Bi and Po, the cohesive energy is too high.", "A label such as S1 counts that element's sites, in the structure's order.", "The gap in r²SCAN is typically 20 to 30% too narrow, by our tests.", "With spin–orbit coupling a gap in r²SCAN is usually too narrow, so it needn't be nearer the real one than the gap without."], "structure": {"cell": {"a": 6.954, "b": 11.937, "c": 5.796, "beta": 113.43}, "sites": [["Tl", "4e", 0.2485, 0.087, 0.2737], ["B", "4e", 0.1997, 0.7298, 0.1416], ["S", "4e", 0.0347, 0.6967, 0.7973], ["S", "4e", 0.31, 0.5962, 0.3299], ["S", "4e", 0.4441, 0.6816, 0.6694]], "relaxed_in": "r²SCAN", "before_relaxation": {"source": "a measured one from the Crystallography Open Database", "space_group": "P2_1/c", "cell": {"a": 6.874, "b": 11.739, "c": 5.775, "beta": 113.08}, "sites": [["Tl", "4e", 0.2458, 0.081, 0.2817], ["B", "4e", 0.1953, 0.7326, 0.1393], ["S", "4e", 0.0267, 0.6949, 0.7892], ["S", "4e", 0.3052, 0.5937, 0.3241], ["S", "4e", 0.4399, 0.6807, 0.662]]}}, "values": {"formation_energy_eV_per_atom": -0.454, "energy_above_hull_meV_per_atom": 8, "cohesive_energy_eV_per_atom": 3.88, "band_gap_eV": 1.95, "gap_is_direct": false, "least_direct_gap_eV": 2.16, "density_g_per_cm3": 4.68, "volume_Å3_per_atom": 22.07, "magnetic_order": "none", "formation_energy_with_spin_orbit_eV_per_atom": -0.421, "band_gap_with_spin_orbit_eV": 1.84, "least_direct_gap_with_spin_orbit_eV": 2.05, "dimensions_of_bonding": 3, "is_polar": false, "nearest_neighbours_Å": {"B–S": 1.91, "Tl–S": 3.17}, "neighbours": {"Tl": "10 S at 3.17 to 3.78 Å [1 more S at 3.96 Å]", "B": "4 S (2 at 1.91, 1 at 1.93 and 1 at 1.95 Å)", "S1": "2 B at 1.91 and 1.93 Å (100° apart) and 3 Tl (1 at 3.17, 1 at 3.37 and 1 at 3.72 Å)", "S2": "1 B at 1.91 Å, 1 S at 2.08 Å (B–S–S 93°) and 4 Tl at 3.36 to 3.78 Å", "S3": "1 B at 1.95 Å, 1 S at 2.08 Å (B–S–S 98°) and 3 Tl (1 at 3.28, 1 at 3.43 and 1 at 3.63 Å)"}, "shortest_distances_of_other_pairs_Å": {"Tl–B": 3.75}, "lowest_mixture_of_other_formulas": [{"formula": "Tl2B2S7", "space_group": "C2/c", "share_of_atoms": 0.55, "formation_energy_eV_per_atom": -0.421, "structure_is_by_analogy": true}, {"formula": "Tl2B2S5", "space_group": "Cmcm", "share_of_atoms": 0.45, "formation_energy_eV_per_atom": -0.511, "structure_is_by_analogy": true}], "energy_above_that_mixture_meV_per_atom": 8}, "measured": ["Measured at an unlisted temperature: a = 6.874 Å, b = 11.739 Å, c = 5.775 Å and β = 113.08° (Püttmann et al., Zeitschrift für anorganische und allgemeine Chemie, 1993; COD 1511322). The relaxed volume is 3.0% larger. In the measured cell, the relaxed fractional coordinates put every atom within 0.09 Å of its measured place.", "Measured: volume 21.44 Å³/atom (diffraction)."], "notes_on_the_results": {"notes": ["Through its 10 S, Tl shares faces with 2 Tl, edges with 4 Tl and 5 B, and corners with 8 Tl and 3 B. Through its 4 S, B shares edges with 5 Tl, and corners with 3 Tl and 2 B (B–S–B 100°).", "The formation energy is relative to hcp Tl, α-rhombohedral B and orthorhombic S₈.", "Another structure of this formula, one built by analogy with a form of TlBSe₃, in space group Cc, lies 1 meV per atom below the crystal, which counts as a tie, and has nearly the same volume.", "The relaxed crystal is itself among the listed phases, one from the Materials Project, and the Materials Project or the COD lists a sample in its space group.", "No moments survive from a start with parallel spins.", "The band gap is indirect, from Γ to a point near k = (0.12, 0.03, 0.29). The least direct gap lies at a point near k = (0.05, 0, 0.25). Here k is in the reciprocal axes of the conventional cell."]}, "run_times": {"relaxation_and_ground_state": ["Our DFT code, r²SCAN single point, 2 runs (20 atoms): 14 s (20 k-points) and 20 s (24 k-points, spin-polarised) on 4 vCPUs (AMD EPYC).", "Our DFT code, r²SCAN relaxation, 2 runs (20 atoms): 12 s (96 k-points, 2 steps) and 17 s (24 k-points, 9 steps) on 16 vCPUs (AMD EPYC).", "Our DFT code, r²SCAN single point with band energies, 3 runs (20 atoms, 24 k-points): from 8 s (bands at 27 k-points) to 12 s (bands at 81 k-points) on 16 vCPUs (AMD EPYC), summing to 29 s.", "Our DFT code, r²SCAN+SOC single point with band energies, 2 runs (20 atoms, 20 k-points): 17 s (bands at 16 k-points) and 27 s (with a search for the band edges over many further k-points) on 16 vCPUs (AMD EPYC).", "Together these used 29 vCPU-minutes."]}}